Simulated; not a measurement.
{"formula": "Co5PtS8", "space_group": "F-43m", "property": "optical response and colour of a metal", "method": {"name": "r²SCAN", "program": "dft", "known_error": "In our tests on 21 metals, its reflectance near 633 nm missed the measured one by 4 percentage points in the median, but by 19 to 28 in copper, TiN and AuAl₂, and in an earlier test by 38 in VN."}, "notes": ["The spectrum is that of independent particles, without local fields or spin–orbit coupling. The free electrons' damping isn't calculated, but taken as 0.1 eV. The transitions between bands are smeared by 0.1 eV, and their lifetimes, which would smooth peaks and dips, are left out.", "A reflectance is a flat surface's at normal incidence, and the colour is that of its mirror reflection in daylight. They and ε are means over polarisations. The film is free-standing and has that mean ε, and the sunlight is AM1.5G. The sphere is far smaller than the wavelength, and a value for a range is a mean over photon energy.", "These are the figures of the magnetic order that is given, and can change much with that order. The plasma energy and colour can be far off if the moments are false.", "The lowest plasmon is taken as the first energy at which ε₁ rises through zero with an ε₂ under 2, or under 5 if that zero is sharp. The strongest peak of energy loss can lie far higher. Over 8 eV ε₁ often grazes zero, so the plasmon can be many eV wide, and another zero could have counted. Its energy hasn't been tested against measurement.", "The remaining notes are on the crystal's structure and ground state.", "Without a U, r²SCAN can turn an insulating sulfide or selenide with moments into a metal, as r²SCAN did GaV₄S₈ in our tests, though most such metals had no gap in HSE06 either.", "r²SCAN can give a metal moments that are too large, or that the real one lacks, and can choose the wrong order."], "structure": {"cell": {"a": 9.466}, "sites": [["Co", "4a", 0, 0, 0], ["Co", "16e", 0.625, 0.625, 0.625], ["Pt", "4c", 0.25, 0.25, 0.25], ["S", "16e", 0.3897, 0.3897, 0.3897], ["S", "16e", 0.8641, 0.8641, 0.8641]], "relaxed_in": "r²SCAN", "starting_structure": "a guess, made by putting other elements into another crystal's structure, and relaxing or resizing it with learned potentials"}, "values": {"unscreened_plasma_energy_of_free_electrons_eV": 1.59, "lowest_plasmon_eV": 23.13, "interband_onset_eV": null, "reflectance_percent": {"450 nm": 43, "550 nm": 44, "633 nm": 45, "650 nm": 45}, "permittivity_at_633_nm": {"ε1": 5.8, "ε2": 16}, "interband_ε2": {"0.5 eV": 33, "0.75 eV": 51, "1 eV": 22, "1.25 eV": 13, "1.5 eV": 14, "2 eV": 16, "3 eV": 10, "5 eV": 4.3}, "colour_CIELAB": {"L*": 72, "a*": 0, "b*": 2, "C*": 2}, "sunlight_absorbed_by_an_opaque_piece_percent": 53, "daylight_through_a_10_nm_film_percent": 30, "absorption_of_a_small_sphere_in_water_um2_per_um3": {"400 to 700 nm": 16, "700 to 1350 nm": 6.7}, "mean_interband_ε2_from_800_to_2500_nm": 26}, "ground_state": {"method": "r²SCAN", "program": "dft", "energy_above_hull_meV_per_atom": 51, "magnetic_order": "ferromagnetic"}, "notes_on_the_results": {"notes": ["The mean ε₁ first rises through zero at 0.11 eV, but with an ε₂ of 158 that is too damped to count as a plasmon. The lowest zero that is sharp, or has little loss, is the plasmon at 23.13 eV.", "Up to 8 eV, the mean ε₂ of the transitions between bands has local peaks of 54 at 0.7 eV and 16 at 1.8 eV. It is already over 1 at 0.3 eV, the lowest energy that is looked at, so no onset is given. A clear window, in which it stays under 1 just above the plasmon, is looked for only where the plasmon lies under 5 eV.", "Between 0.5 and 5 eV, a small sphere of it in water absorbs with its most prominent peak at 4.96 eV, where its cross-section for each volume is 94 μm² per μm³ and ε is −1.3 + 4.6i. The sphere's plasmon needs ε₁ near −3.5 and a small ε₂."]}, "run_times": {"this_property": ["r²SCAN single point with independent-particle optics (14 atoms, 8×8×8 k-mesh, 95 empty bands, spin-polarised): 12 min on 16 vCPUs (AMD EPYC)."]}}